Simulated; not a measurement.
{"formula": "ScPSe3S", "space_group": "P-1", "property": "spin–orbit splittings at the band edges", "method": {"name": "r²SCAN with spin–orbit coupling", "program": "dft", "known_error": "In our tests on 11 semiconductors with no atom heavier than tellurium, r²SCAN's split-off energies were typically 5% under the measured ones (in Carrier and Wei, arXiv:cond-mat/0403409), while its gaps are usually too narrow, and its spin splittings have had only one test against measurement (Sakano et al., arXiv:1205.3005)."}, "notes": ["The bands, and so the gap, were made self-consistent with spin–orbit coupling, with no atom moved.", "The crystal has an inversion, which with time reversal keeps every level twofold, so no band's spins are split.", "Coordinates of k are in the reciprocal axes of the conventional cell.", "The remaining notes are on the crystal's structure and ground state.", "The gap in r²SCAN+rVV10 is typically 20 to 30% too narrow, by our tests."], "values": {"r²SCAN_gap_without_the_coupling_eV": 1.44, "r²SCAN_gap_with_the_coupling_eV": 1.42, "valence_top_at": "near k = (−0.33, 0.04, 0.13)", "conduction_bottom_at": "near k = (0.02, 0.02, 0.1)", "valence_spin_splitting_meV": 0, "valence_spin_splitting_coefficient_α_eV_Å": 0, "conduction_spin_splitting_meV": 0, "conduction_spin_splitting_coefficient_α_eV_Å": 0}, "structure": {"cell": {"a": 6.499, "b": 6.728, "c": 6.955, "alpha": 84.63, "beta": 89.45, "gamma": 78.54}, "sites": [["Sc", "2i", 0.2114, 0.1869, 0.0653], ["P", "2i", 0.3133, 0.7764, 0.8094], ["Se", "2i", 0.0642, 0.0531, 0.7401], ["Se", "2i", 0.119, 0.5439, 0.787], ["Se", "2i", 0.4127, 0.2636, 0.374], ["S", "2i", 0.4138, 0.7886, 0.0874]], "relaxed_in": "r²SCAN+rVV10", "starting_structure": "a calculated one from the Open Quantum Materials Database"}, "ground_state": {"method": "r²SCAN+rVV10", "program": "dft", "energy_above_hull_meV_per_atom": 5, "magnetic_order": "none"}, "notes_on_the_results": {"notes": ["Without the coupling, neither edge is a threefold level that lies clear of the other bands, so no split-off energy is given."]}, "run_times": {"this_property": ["r²SCAN single point (12 atoms, 36 k-points): 13 s on 4 vCPUs (AMD EPYC).", "r²SCAN single point (12 atoms, 144 k-points): 13 s on 16 vCPUs (AMD EPYC).", "r²SCAN single point with band energies (12 atoms, 36 k-points, bands at 101 k-points): 11 s on 16 vCPUs (AMD EPYC).", "r²SCAN single point with band energies (12 atoms, 36 k-points, bands at 22 k-points): 18 s on 4 vCPUs (AMD EPYC).", "r²SCAN+SOC single point with band energies (12 atoms, 36 k-points, with a search for the band edges over many further k-points): 17 s on 16 vCPUs (AMD EPYC).", "Together these used 13 vCPU-minutes."]}}